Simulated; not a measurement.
{"formula": "ZrCoAs", "space_group": "F-43m", "property": "elastic stiffness", "method": {"name": "r²SCAN, from the stresses under strains of about 1% with the atoms relaxed, at 0 K", "program": "dft", "known_error": "In our tests of r²SCAN on semiconductors and insulators without moments, the bulk modulus was typically 6% from the measured one (167 crystals), and the shear modulus 4%, mostly too high (57)."}, "notes": ["The constants are the independent ones, in Voigt's notation.", "The first three moduli are a polycrystal's, as Hill's means of Reuss's and Voigt's bounds, and they give the sound speeds and the Debye temperature. The hydrostatic bulk modulus is a single crystal's, in the limit of zero pressure. The minimum conductivity is Cahill's estimate of what vibrations alone would carry in the same solid fully disordered, at high temperature, and isn't the crystal's.", "An elastically stable crystal can still have unstable vibrations.", "The remaining notes are on the crystal's structure and ground state.", "The gap in r²SCAN is typically 20 to 30% too narrow, by our tests."], "structure": {"cell": {"a": 5.804}, "sites": [["Zr", "4a", 0, 0, 0], ["Co", "4c", 0.25, 0.25, 0.25], ["As", "4b", 0.5, 0.5, 0.5]], "relaxed_in": "r²SCAN", "starting_structure": "a calculated one from the Alexandria database"}, "values": {"bulk_modulus_GPa": 163, "shear_modulus_GPa": 89.9, "young_modulus_GPa": 228, "poisson_ratio": 0.27, "elastically_stable": true, "elastic_constants_GPa": {"C11": 298, "C12": 95.8, "C44": 83.0}, "density_g_per_cm3": 7.65, "hydrostatic_bulk_modulus_GPa": 163, "bulk_modulus_bounds_GPa": [163, 163], "shear_modulus_bounds_GPa": [89.4, 90.3], "universal_anisotropy_index": 0.05, "bulk_over_shear_modulus": 1.82, "young_moduli_along_x_y_z_GPa": [252, 252, 252], "linear_compressibilities_along_x_y_z_per_TPa": [2.04, 2.04, 2.04], "longitudinal_sound_speed_km_per_s": 6.08, "transverse_sound_speed_km_per_s": 3.43, "mean_sound_speed_km_per_s": 3.81, "debye_temperature_K": 448, "minimum_lattice_thermal_conductivity_W_per_m_K": 1.1}, "ground_state": {"method": "r²SCAN", "program": "dft", "energy_above_hull_meV_per_atom": 0, "magnetic_order": "none"}, "run_times": {"this_property": ["r²SCAN relaxation in a fixed cell for the elastic constants, 2 runs (3 atoms, 7×7×7 k-mesh, 4 steps): 12 to 18 s each on 4 vCPUs (AMD EPYC)."]}}